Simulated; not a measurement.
{"formula": "La4SnGeO", "space_group": "Cmcm", "property": "relaxed structure and formation energy", "method": {"name": "r²SCAN", "program": "dft", "known_error": "On alloys and other crystals with few anions or none in our tests, it missed measured formation enthalpies by 0.05 eV per atom and volumes by 1.5% on average. Its competing phases and elements may have used any of our builds. Put on one zero, their energies agreed within 0.13 meV per atom in nine of ten, but about one magnetic run in fifty ended in another state."}, "notes": ["The values with spin–orbit coupling rest on a further run, with no atom moved and the spins started along c. All the others leave it out.", "The hull is built from a list of measured and predicted phases of these elements, in the same method. Most of those were relaxed by a learned potential and then loosely by DFT, which in a few left the potential's cell as it was.", "The states at the Fermi level are averaged over about 0.1 eV.", "A label such as La1 counts that element's sites, in the structure's order.", "Our list of phases has no other structure of this formula, so none was compared.", "r²SCAN can give a metal moments that are too large, or that the real one lacks, and can choose the wrong order."], "values": {"formation_energy_eV_per_atom": -1.459, "energy_above_hull_meV_per_atom": 74, "cohesive_energy_eV_per_atom": 5.13, "band_gap_eV": 0.0, "states_at_fermi_level_per_eV_per_atom": 0.74, "unenhanced_sommerfeld_coefficient_mJ_per_K2_per_mol_of_atoms": 1.74, "density_g_per_cm3": 6.3, "volume_Å3_per_atom": 28.72, "magnetic_order": "ferromagnetic", "kind_of_order_is_decided_in_this_method": true, "net_moment_μB_per_formula_unit": 1.4, "formation_energy_with_spin_orbit_eV_per_atom": -1.461, "band_gap_with_spin_orbit_eV": 0.0, "states_at_fermi_level_with_spin_orbit_per_eV_per_atom": 0.72, "dimensions_of_bonding": 3, "is_polar": false, "nearest_neighbours_Å": {"La–O": 2.42, "La–Ge": 3.16, "La–Sn": 3.32}, "neighbours": {"La1": "3 Ge (1 at 3.16 and 2 at 3.53 Å), 2 Sn at 3.48 Å and 8 La (2 at 4.01, 4 at 4.10 and 2 at 4.15 Å)", "La2": "1 O at 2.42 Å, 3 Sn (1 at 3.32 and 2 at 3.44 Å), 2 Ge at 3.44 Å and 4 La at 3.88 Å", "La3": "2 O at 2.47 Å (180° apart), 2 Ge at 3.34 Å, 6 La (2 at 3.37, 2 at 3.38 and 2 at 3.88 Å) and 2 Sn at 3.42 Å", "Sn": "9 La at 3.32 to 3.48 Å", "Ge": "9 La at 3.16 to 3.53 Å", "O": "5 La (1 at 2.42 and 4 at 2.47 Å) [OLa₅ square pyramid]"}, "lowest_mixture_of_other_formulas": [{"formula": "La5Sn2Ge", "space_group": "Pnma", "share_of_atoms": 0.571, "formation_energy_eV_per_atom": -0.862, "structure_is_by_analogy": true}, {"formula": "La2O3", "space_group": "P-3m1", "share_of_atoms": 0.238, "formation_energy_eV_per_atom": -3.683, "structure_is_from": "the Materials Project"}, {"formula": "La4Ge3", "space_group": "I-43d", "share_of_atoms": 0.111, "formation_energy_eV_per_atom": -0.974, "structure_is_by_analogy": true}, {"formula": "La7Ge3", "space_group": "P6_3mc", "share_of_atoms": 0.079, "formation_energy_eV_per_atom": -0.696, "structure_is_from": "Alexandria"}], "energy_above_that_mixture_meV_per_atom": 74}, "structure": {"cell": {"a": 6.733, "b": 17.647, "c": 6.767}, "sites": [["La", "4c", 0, 0.0611, 0.25], ["La", "4c", 0, 0.4235, 0.25], ["La", "8d", 0.25, 0.25, 0], ["Sn", "4c", 0, 0.6114, 0.25], ["Ge", "4c", 0, 0.8821, 0.25], ["O", "4c", 0, 0.2862, 0.25]], "relaxed_in": "r²SCAN", "before_relaxation": {"source": "a calculated one from the Alexandria database", "space_group": "Cmcm", "cell": {"a": 6.71, "b": 17.738, "c": 6.75}, "sites": [["La", "4c", 0, 0.0604, 0.25], ["La", "4c", 0, 0.4232, 0.25], ["La", "8d", 0.25, 0.25, 0], ["Sn", "4c", 0, 0.6109, 0.25], ["Ge", "4c", 0, 0.8831, 0.25], ["O", "4c", 0, 0.2889, 0.25]]}}, "notes_on_the_results": {"notes": ["DFT reaches this structure both by itself and after a learned potential has taken the relaxation's first steps. No distortion of lower symmetry was looked for, except any that an order of spins or orbitals brings, so the crystal may be unstable against one.", "The formation energy is relative to double hcp La, grey Sn, diamond Ge and O₂ molecules."]}, "run_times": {"relaxation_and_ground_state": ["The learned potential PET-MAD, first guess at the structure, which DFT may not use (14 atoms): 34 s on 4 vCPUs (AMD EPYC).", "r²SCAN single point, 3 runs (14 atoms): from 23 s (120 k-points, light settings) to 35 s (24 k-points, spin-polarised) on 4 vCPUs (AMD EPYC), summing to 89 s.", "r²SCAN single point, 15 runs (spin-polarised): from 9 s (14 atoms, 120 k-points, light settings) to 2.8 min (28 atoms, 120 k-points) on 16 vCPUs, summing to 9.9 min.", "r²SCAN relaxation, 3 runs (spin-polarised): from 21 s (14 atoms, 36 k-points, 4 steps) to 74 s (14 atoms, 120 k-points, 12 steps) on 16 vCPUs (AMD EPYC), summing to 2.8 min.", "r²SCAN single point with band energies (14 atoms, 240 k-points, bands at 128 k-points, spin-polarised): 52 s on 16 vCPUs (AMD EPYC).", "r²SCAN single point with density of states (14 atoms, 75 k-points, 600-point k-mesh for the density of states, spin-polarised): 81 s on 16 vCPUs (Intel Xeon).", "r²SCAN+SOC single point with density of states (14 atoms, 75 k-points, 600-point k-mesh for the density of states): 2.0 min on 16 vCPUs (AMD EPYC).", "Together these used 4.7 vCPU-hours."]}}